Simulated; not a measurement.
{"formula": "Na2RaFeV2O8", "space_group": "C2/m", "property": "refractive index and optical absorption", "method": {"name": "r²SCAN+U by independent particles, moved to HSE06's gap, without excitons, local fields, phonons or spin–orbit coupling", "program": "dft", "known_error": "We have no test on magnets, and in our tests on 54 other crystals with direct gaps over 1.2 eV, it missed the refractive index measured below the gap by 3% on average."}, "notes": ["In a magnet one shift for all transitions is crude, and those within an ion's own shell, which colour many such crystals, are missing.", "The onsets share the error of HSE06's gap. In our tests on 44 magnetic insulators of 3d metals, HSE06 missed the measured gap, mostly an edge of absorption, by 0.7 eV on average, and was usually too wide.", "Coordinates of k are in the reciprocal axes of the conventional cell.", "The remaining notes are on the crystal's structure and ground state.", "Nearly all the compounds of Ra from which the hull is built are copies of like elements' compounds, so a missing competing phase is likelier than usual.", "In our tests on oxides, the gap in r²SCAN with a U missed measured ones by 0.5 eV on average, and was about as often too wide as too narrow.", "r²SCAN+U can choose the wrong magnetic order, or give one to a crystal that really has none.", "With a U, an order of the d orbitals can distort a crystal far more than it really does."], "caution": "The crystal's structure or ground state is in some doubt; see the notes after the results.", "structure": {"cell": {"a": 9.825, "b": 5.595, "c": 7.167, "beta": 90.02}, "sites": [["Na", "4i", 0.3363, 0, 0.6674], ["Ra", "2a", 0, 0, 0], ["Fe", "2c", 0, 0, 0.5], ["V", "4i", 0.333, 0, 0.2337], ["O", "4i", 0.1701, 0, 0.3179], ["O", "4i", 0.3349, 0, 0.9973], ["O", "8j", 0.0856, 0.2528, 0.6784]], "relaxed_in": "r²SCAN+U (U = 2.5 eV on Fe and 1 eV on V)", "starting_structure": "a guess, made by putting other elements into another crystal's structure, with its cell estimated from like compounds, by learned potentials and a fit to DFT's volumes"}, "values": {"refractive_index_at_long_wavelengths": 2.01, "electronic_permittivity": 4.06, "refractive_index_at_589_nm": 2.12, "refractive_index_at_589_nm_by_polarisation": {"at 25° from c": 2.09, "along b": 2.1, "at 25° from a": 2.16}, "birefringence_at_long_wavelengths": 0.037, "birefringence_at_589_nm": 0.072, "abbe_number": null, "onset_of_direct_absorption_at_1_per_μm_eV": 2.61, "onset_above_band_gap_eV": 0.41, "onset_of_direct_absorption_at_10_per_μm_eV": 2.73, "direct_absorption_at_589_nm_per_μm": 0, "efficiency_of_an_ideal_solar_cell_0.5_μm_thick_by_direct_absorption_percent": 8.5}, "ground_state": {"method": "r²SCAN+U", "program": "dft", "energy_above_hull_meV_per_atom": 0, "magnetic_order": "ferromagnetic", "kind_of_order_is_decided_in_this_method": false}, "notes_on_the_results": {"notes": ["Every transition is moved up by 0.58 eV, which makes the least direct gap 2.32 eV, as in HSE06. The band gap in HSE06 is 2.20 eV, and without phonons nothing is absorbed between the two.", "The transition across r²SCAN+U's least direct gap, at the zone-boundary point k = (1, 0, −0.5), is forbidden or nearly so: its Kane energy 2|p|²/m is under 0.01 eV. No transition at that point up to 3.0 eV higher has a mean Kane energy of 1 eV.", "Some polarisation reaches 1 per μm at 2.55 eV, and at 2.67 eV all of them do, a spread of 0.12 eV. The first polarisation lies along b and the last at 10° from c, 90° apart.", "Up to 9 eV, the mean ε₂, smoothed by 0.1 eV, has peaks of 1.3 at 2.8 eV, 1.3 at 4.5 eV, 5.3 at 5.9 eV and 4.1 at 7.1 eV.", "The mean index rises by 0.1831 from 656 to 486 nm, for an Abbe number of 6.1, which doesn't count, since the crystal absorbs at or near those wavelengths.", "Sunlight (AM1.5G) offers 10.7 mA/cm² above the band gap of 2.20 eV, of which a film 500 nm thick on a mirror, with no reflection at its front, absorbs 4.9 by direct transitions. With only the radiative loss of a perfect absorber with that gap, a film's efficiency would be 8.5%.", "The remaining notes are on the crystal's structure and ground state.", "The crystal's relaxation began in space group P-3m1 with 14 atoms in the primitive cell, and didn't keep that symmetry.", "The magnetic order is undecided, since the lowest states are too close to rank with confidence.", "The gap depends on the order: in r²SCAN+U and on the same k-points, another state, with opposed spins and no net moment, has a gap that is 0.07 eV wider."]}, "run_times": {"this_property": ["HSE06 single point with band energies (14 atoms, 36 k-points, bands at 4 k-points, spin-polarised): 54 s on 16 vCPUs (Intel Xeon).", "r²SCAN+U single point with independent-particle optics, 2 runs (14 atoms, 240 k-points, spin-polarised): 52 s (1 k-point for the optics, 41 empty bands) and 17 min (63 empty bands, k·p interpolation between the k-points) on 16 vCPUs (Intel Xeon).", "Together these used 5.0 vCPU-hours."]}}